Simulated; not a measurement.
{"formula": "InAs", "space_group": "F-43m", "property": "point defect", "of": {"defect": "interstitial In"}, "method": {"name": "HSE06 supercell at one k-point, with the atoms relaxed from where r²SCAN+rVV10 left them after a search in PBEsol, and corrected for its size, with r²SCAN+rVV10's changes of energy in a larger supercell of 128 atoms", "program": "VASP 6.6.1, with our DFT code for the band gap and the permittivities, and pydefect 0.10.1 for the correction", "known_error": "This sort of defect wasn't checked systematically, but donors' levels deeper than 0.1 eV were 0.3 eV from measured ones on average, and anion vacancies' 0.5 eV; those tests had no larger supercell and no relaxation in the hybrid."}, "notes": ["Each charge's spin was chosen in PBEsol, at a k-point that splits degenerate levels, so a higher one may be the true one. Only the nearest neighbours are listed, so longer bonds may be left out."], "caution": "Some of these results are doubtful; see the notes after them.", "values": {"host_band_gap_eV": 0.43, "stable_charges": null, "transition_levels": [{"charges": "+2/+1", "above_valence_band_eV": null, "below_conduction_band_eV": null}, {"charges": "+1/0", "above_valence_band_eV": null, "below_conduction_band_eV": null}]}, "structure": {"cell": {"a": 6.082}, "sites": [["In", "4a", 0, 0, 0], ["As", "4c", 0.25, 0.25, 0.25]], "relaxed_in": "r²SCAN+rVV10", "starting_structure": "a measured one from the Crystallography Open Database"}, "ground_state": {"method": "r²SCAN+rVV10", "program": "our DFT code", "energy_above_hull_meV_per_atom": 0, "magnetic_order": "none"}, "notes_on_the_results": {"notes": ["Charges from +3 to +1 were calculated, in a supercell of 54 atoms whose images lie 12.9 Å apart. There, at one mean-value k-point, away from Γ, VASP relaxed eight defect structures with PBEsol, and then, with r²SCAN+rVV10, the best at each charge that the defect held. A relaxation stops, often at its first step in the second functional, once it is predicted to gain under 4 meV more in the first or 8 meV in the second, and that gain is counted. One that runs out of steps may have up to 50 meV left. The size correction (after Kumagai and Oba) uses a static permittivity of 14.9, from our DFT code's perturbation theory with r²SCAN. That functional gives this crystal a direct gap of only 0.15 eV, so the permittivity is a rough one, from a coarse k-mesh that avoids the points of high symmetry.", "VASP then relaxed the perfect cell and three of the defect's structures in HSE06, on the same lattice but without dispersion forces. The perfect cell's atoms hardly moved. The valence-band top is the perfect cell's highest level, moved by r²SCAN's step from its k-point to the true top, and the gap of 0.4 eV is HSE06's by our DFT code.", "With r²SCAN+rVV10, VASP also relaxed the states that are stable or nearly so in a larger supercell, of 128 atoms whose images lie 17.2 Å apart, and corrected them likewise. That changed their energies by 0.00 eV at +2 and 0.00 eV at +1. HSE06 wasn't run in that cell, and its energies at those charges are given the same changes.", "As the Fermi level rises through the gap, the defect's charge seems to go from +2 to +1, then 0. (+2/+1) isn't settled: at a charge of +1, a further electron may well be held like the one before it, but this method can't show by how much. (+1/0) isn't settled: at a charge of +1, a further electron may well be held like the one before it, but this method can't show by how much. It isn't known whether the defect can turn negative.", "Counting from the valence-band top, the study from r²SCAN+rVV10's energies, in the same gap, has (+2/+1) not settled; (+1/0) not settled. Not all of that study's levels are settled.", "At a charge of +2, with one unpaired electron and 33% of the atoms' spin on one In, it has 4 As at 2.69 to 2.72 Å and 6 In at 3.17 to 3.21 Å.", "At a charge of +3 it can rearrange, but the best such structure that was found misses being stable by 0.51 eV where it comes nearest: it has 4 In at 2.92 to 2.95 Å and 6 As at 2.96 to 3.07 Å.", "The defect's own relaxation in HSE06 gained 0.00 eV at +3, 0.01 eV at +2 and 0.01 eV at +1.", "These further numbers aren't settled. By HSE06's own states, at +3, +2 and +1, (+2/+1) lies 0.15 eV inside the conduction band.", "The remaining notes are on the crystal's structure and ground state.", "In r²SCAN+rVV10, a gap as narrow as this crystal's is often half the real one, or less."]}, "run_times": {"this_property": ["Our DFT code, r²SCAN single point, 2 runs (2 atoms): 2 s (6×6×6 k-mesh) and 6 s (9×9×9 k-mesh) on 4 vCPUs (AMD EPYC 9R45).", "Our DFT code, r²SCAN single point with band energies, 4 runs (2 atoms, 7×7×7 k-mesh): from 3 s (bands at 2 k-points) to 5 s (bands at 4 k-points) on 4 vCPUs, summing to 16 s.", "Our DFT code, HSE06 single point with band energies, 2 runs (2 atoms, 7×7×7 k-mesh): 5 s (bands at 1 k-point) and 17 s (bands at 2 k-points) on 16 vCPUs (AMD EPYC).", "Our DFT code, r²SCAN DFPT permittivity and Born charges with their ground state (2 atoms, 5×5×5 k-mesh): 16 s on 4 vCPUs (Intel Xeon Platinum 8488C).", "Our DFT code, r²SCAN DFPT Γ-point phonons with their ground state (2 atoms, 5×5×5 k-mesh): 31 s on 4 vCPUs (Intel Xeon Platinum 8259CL).", "pydefect, finite-size charge corrections, 16 runs: 2 to 6 s each on 4 vCPUs, summing to 40 s.", "Its runs, timed or not, include those on the perfect crystal, and the semilocal search for the defect's structures."]}}